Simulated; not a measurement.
{"case": "B in place of Ge at the interface of Al(001) on Ge(001)", "method": "The results below are calculated by density functional theory, and not measured. Each follows the name of its functional. The learned potential PET-MAD relaxed 173 starting structures. From its lowest and displacements of the best, r²SCAN in our DFT code (PAW, 500 eV, Gaussian smearing of 0.1 eV) relaxed 20 to 0.02 eV/Å on a shifted 3×3 k-mesh, and gave the listed sites' values on 5×5. The slab has a dipole correction. Its two ends are held, at the distance that PET-MAD's relaxation or else the clean cell gave, unless r²SCAN's stress across it was over 0.3 GPa and so reset that. HSE06, also in our DFT code, ran on the whole cell at r²SCAN's structures. Its value is its difference from r²SCAN on 3×3, added to r²SCAN's. Taking that on 2×2 instead moves the energies and shifts that are given by up to 0.04 eV. For 1 of HSE06's sites our DFT code warned that a state with a gap or unpaired electrons might lie lower, which wasn't pursued. Band edges are the bulk crystal's in the same functional, placed in the cell by the potential at its atoms. For the lower density, only each region's lowest site, and any undistorted rival of a distorted one, were relaxed again by r²SCAN in a wider cell, with spin where they had it and values on 3×3. The meshes leave a change of under about 0.03 eV between the densities unresolved. A site has spin only where a moment is given. Nothing has spin–orbit coupling.", "check_against_measurements": "This method failed its check against measurements: r²SCAN missed 14 segregation and partition energies at silicides and germanides by 0.46 eV (root mean square), against 0.28 eV for guessing zero, though nearly all of those rest on one study each and about half weren't at equilibrium. Its shifts at the lowest site missed 22 measured changes in the effective barrier, mostly at unknown densities of dopant, by 0.26 eV, against 0.29 eV for guessing no change, and had the right sign for only 11 of the 15 that were 0.1 eV or more. No measurement tested the segregation energy from the semiconductor's interior, which site is lowest, the barriers themselves, or any value in HSE06 or at the lower density.", "numerical_checks": "In 24 cases at contacts, r²SCAN single points in VASP came within 0.08 eV of our DFT code's for one segregation energy each and any shift, and a finer k-mesh moved those by up to 0.04 eV. A longer search found no lower site for that energy but for a form of Se in Si that only a dense sheet can take. A slab thinner by a fifth moved four dopants' energies at one contact by up to 0.07 eV from the semiconductor's interior and 0.13 eV from the metal's.", "limits": "This is one ordered interface at 0 K, with one dopant atom in each cell. It has no steps, dislocations, vacancies, clusters or second phases, which can dominate a real sample, and nothing tests whether so much of the dopant would dissolve.", "interface": "Calculated figures here are r²SCAN's, unless another method is named. Al (fcc, space group Fm-3m, with a = 3.99 Å before straining) is laid with its (001) face on Ge(001), and its [1 0 0] direction along the semiconductor's [1 1 0]. The semiconductor has r²SCAN's own lattice, and the contact is strained to fit it, by +0.5% both along that direction and across it. This orientation was picked because it fits a small cell, and needn't be the one in which a real film grows. The Ge ends in a plane of 4 Ge. The next plane has 8 Al, and the one over it 8 Al. The bonds from the semiconductor to the contact, up to 1.2 times the sum of the covalent radii, are 16 Ge–Al of 2.63 to 2.77 Å. The slab has 28 Å of the semiconductor under 16 Å of the contact. The contact's far face is held on the strained crystal's sites, and is bare. Hydrogen closes every bond of the semiconductor's far face. The learned potential PET-MAD searched over where the contact begins and how the two lie, with single atoms of Al added or removed, and r²SCAN relaxed 9 of its lowest structures. The lowest of those was taken. Short anneals with that potential then found no lower arrangement of the same atoms. The search may have missed a lower structure, and kept only abrupt ones, so any mixing or further reaction of the two crystals is left out. The structure wasn't compared with a measured one.", "definitions": "The segregation energy is that of the cell with B on the lowest site found at the interface, less that with it on the lowest found in one side's interior, both in place of Ge. It is negative where the dopant prefers the interface, which reaches from about 4.1 Å under the boundary to 3.9 Å over it. The boundary is the height at which Ge, below, meets Al. The energies in sites count from that lowest site at the interface. Every cell is neutral and has one dopant, so in an interior too the dopants form a sheet. Its carriers can pass to the other side, 1 to 2 nm away, so that reference isn't a bulk crystal's at a set Fermi level. The shift is the doped cell's barrier for electrons less the clean cell's, from the electrostatic potential at the deep atoms of each side, so that it includes any band bending in the first 1 to 2 nm. The barrier for holes changes by as much the other way. A barrier lies between the Fermi level and a band edge of bulk Ge, and is negative where the Fermi level is in that band. B was also tried in place of Al or as an interstitial, with DFT only where the potential put that near the lowest. Sites that replace different atoms are compared at the chemical potentials that the crystals Ge and Al set.", "warnings": ["Some of these results are doubtful; see the notes after them."], "dopant_density_in_1e14_per_cm2": 1.55, "segregation_energy_eV": {"from the interior of Ge": {"r2SCAN": -0.35, "HSE06": -0.44}}, "electron_barrier_shift_eV": {"r2SCAN": 0.2, "HSE06": 0.25}, "lowest_site_at_the_interface": {"relaxed_in": "r2SCAN", "place": "the third atomic layer of Ge", "sort": "in place of Ge", "height_over_the_boundary_A": -3.9, "neighbours": "4 Ge at 2.15 to 2.16 Å", "replaces_atom": 78}, "barriers_eV": {"r2SCAN": {"clean": {"for electrons": 0.16, "for holes": 0.19}, "doped": {"for electrons": 0.36, "for holes": -0.01}}, "HSE06": {"clean": {"for electrons": 0.41, "for holes": 0.34}, "doped": {"for electrons": 0.66, "for holes": 0.09}}}, "at_a_lower_density_in_r2SCAN": {"dopant_density_in_1e14_per_cm2": 0.78, "segregation_energy_eV": {"from the interior of Ge": null}, "electron_barrier_shift_eV": null, "neighbours_at_the_interface": "4 Ge at 2.13 to 2.14 Å"}, "over_all_sorts_of_site_in_r2SCAN": {"lowest_sort": {"at the interface": "in place of Ge", "inside Ge": "in place of Ge", "inside Al": "as an interstitial"}, "segregation_energy_eV": {"from the interior of Ge": -0.35, "from the interior of Al": -0.66}, "electron_barrier_shift_eV": 0.2}, "sites": [{"relaxed_in": "r2SCAN", "place": "the interior of Ge", "sort": "in place of Ge", "height_over_the_boundary_A": -15.2, "neighbours": "4 Ge at 2.16 Å", "replaces_atom": 40, "counts_as_the_interface": false, "energy_eV": {"r2SCAN": 0.35, "HSE06": 0.44}, "raises_the_upper_ends_levels_against_the_lowers_by_eV": {"r2SCAN": -0.45}}, {"relaxed_in": "r2SCAN", "place": "the sixth atomic layer of Ge", "sort": "in place of Ge", "height_over_the_boundary_A": -8.1, "neighbours": "4 Ge at 2.16 Å", "replaces_atom": 45, "counts_as_the_interface": false, "energy_eV": {"r2SCAN": 0.21}, "raises_the_upper_ends_levels_against_the_lowers_by_eV": {"r2SCAN": -0.33}}, {"relaxed_in": "r2SCAN", "place": "the third atomic layer of Ge", "sort": "in place of Ge", "height_over_the_boundary_A": -3.9, "neighbours": "4 Ge at 2.15 to 2.16 Å", "replaces_atom": 78, "counts_as_the_interface": true, "energy_eV": {"r2SCAN": 0.0, "HSE06": 0.0}, "electron_barrier_shift_eV": {"r2SCAN": 0.2, "HSE06": 0.25}}, {"relaxed_in": "r2SCAN", "place": "the second atomic layer of Ge", "sort": "in place of Ge", "height_over_the_boundary_A": -2.4, "neighbours": "4 Ge at 2.14 to 2.21 Å", "replaces_atom": 79, "counts_as_the_interface": true, "energy_eV": {"r2SCAN": 0.26}, "electron_barrier_shift_eV": {"r2SCAN": 0.11}}, {"relaxed_in": "r2SCAN", "place": "the first atomic layer of Ge", "sort": "in place of Ge", "height_over_the_boundary_A": -0.6, "neighbours": "2 Ge at 2.26 to 2.27 Å and 4 Al at 2.32 to 2.40 Å", "replaces_atom": 80, "counts_as_the_interface": true, "energy_eV": {"r2SCAN": 0.29}, "electron_barrier_shift_eV": {"r2SCAN": -0.02}}, {"relaxed_in": "r2SCAN", "place": "the interior of Al", "sort": "as an interstitial", "height_over_the_boundary_A": 5.0, "neighbours": "6 Al at 2.10 to 2.13 Å", "counts_as_the_interface": false, "energy_eV": {"r2SCAN": 0.66}}, {"relaxed_in": "r2SCAN", "place": "the interior of Al", "sort": "as an interstitial", "height_over_the_boundary_A": 8.9, "neighbours": "6 Al at 2.11 to 2.13 Å", "counts_as_the_interface": false, "energy_eV": {"r2SCAN": 0.7}}], "change_in_an_electrons_potential_energy": {"about": "In r²SCAN, with the dopant on that lowest site: the median over the other atoms in slices of 4 Å, against the deep atoms of Ge.", "height_over_the_boundary_A": [-29, -26, -22, -18, -13, -10, -6, -2, 2, 6, 10, 14, 17], "eV": [0.0, 0.0, 0.0, 0.0, 0.01, 0.02, 0.05, -0.14, -0.19, -0.19, -0.2, -0.2, -0.19]}, "why_null": ["For the lower density's energy from Ge and the lower density's shift: the wider cell rearranged away from the dopant."], "structures": {"about": "Cartesian positions in Å, both relaxed in r²SCAN. The doped one has the lowest site at the interface, and began from PET-MAD's relaxed structure. Atoms count from 1.", "cell": [[8.0261, 0.0, 0.0], [0.0, 8.0261, 0.0], [0.0, 0.0, 60.7106]], "boundary_z": 37.21, "held_atoms": [1, 2, 8, 9, 15, 16, 22, 23, 29, 30, 31, 32, 33, 34, 35, 36, 128, 129, 133, 134, 138, 139, 143, 144, 148, 149, 153, 154, 158, 159, 163, 164], "clean": ["Ge 4.321 4.016 8.206", "Ge 3.968 6.022 9.535", "Ge 5.979 2.009 10.953", "Ge 6.029 4.016 12.371", "Ge 0.010 0.002 13.792", "Ge 0.005 2.009 15.214", "Ge 2.012 6.021 16.637", "Ge 4.321 0.003 8.206", "Ge 3.968 2.009 9.535", "Ge 5.979 6.022 10.953", "Ge 6.029 0.002 12.371", "Ge 0.010 4.015 13.792", "Ge 0.005 6.022 15.214", "Ge 2.012 2.008 16.637", "Ge 0.307 4.016 8.206", "Ge 7.981 6.022 9.535", "Ge 1.966 2.009 10.952", "Ge 2.016 4.015 12.371", "Ge 4.023 0.002 13.792", "Ge 4.018 2.009 15.214", "Ge 6.025 6.021 16.637", "Ge 0.308 0.003 8.206", "Ge 7.981 2.009 9.535", "Ge 1.966 6.022 10.952", "Ge 2.016 0.002 12.371", "Ge 4.023 4.015 13.792", "Ge 4.018 6.022 15.214", "Ge 6.025 2.008 16.637", "H 5.827 4.016 7.945", "H 3.671 4.016 6.823", "H 5.828 0.003 7.946", "H 3.671 0.003 6.823", "H 1.815 4.016 7.948", "H 7.686 4.016 6.822", "H 7.685 0.004 6.822", "H 1.815 0.003 7.946", "Ge 2.012 0.002 18.060", "Ge 4.019 4.015 19.483", "Ge 4.019 6.021 20.907", "Ge 6.026 2.008 22.330", "Ge 6.027 4.014 23.754", "Ge 0.007 0.001 25.177", "Ge 0.008 2.007 26.601", "Ge 2.014 6.020 28.024", "Ge 2.015 0.000 29.448", "Ge 4.022 4.013 30.872", "Ge 2.012 4.015 18.060", "Ge 4.019 0.001 19.483", "Ge 4.019 2.008 20.907", "Ge 6.026 6.021 22.330", "Ge 6.027 0.001 23.754", "Ge 0.007 4.014 25.177", "Ge 0.008 6.020 26.601", "Ge 2.014 2.007 28.024", "Ge 2.015 4.013 29.448", "Ge 4.021 0.000 30.872", "Ge 6.025 0.002 18.060", "Ge 0.006 4.014 19.483", "Ge 0.006 6.021 20.907", "Ge 2.013 2.008 22.330", "Ge 2.014 4.014 23.754", "Ge 4.020 0.001 25.177", "Ge 4.021 2.007 26.601", "Ge 6.027 6.020 28.024", "Ge 6.028 0.000 29.448", "Ge 0.008 4.013 30.872", "Ge 6.025 4.015 18.060", "Ge 0.006 0.001 19.483", "Ge 0.006 2.008 20.907", "Ge 2.013 6.021 22.330", "Ge 2.014 0.001 23.754", "Ge 4.020 4.014 25.177", "Ge 4.021 6.020 26.601", "Ge 6.027 2.007 28.024", "Ge 6.028 4.013 29.447", "Ge 0.009 0.000 30.872", "Ge 4.022 6.020 32.296", "Ge 6.029 2.006 33.722", "Ge 6.030 4.013 35.158", "Ge 0.011 -0.001 36.727", "Al 4.026 6.018 38.415", "Al 6.033 8.024 42.441", "Al 4.027 8.023 44.423", "Al 6.033 6.017 40.455", "Al 4.027 6.017 42.447", "Al 2.021 6.017 44.401", "Al 0.013 4.011 40.532", "Al 2.019 4.011 38.607", "Ge 4.022 2.006 32.296", "Ge 6.029 6.019 33.721", "Ge 6.030 0.000 35.158", "Ge 0.011 4.012 36.727", "Al 4.026 2.005 38.416", "Al 6.033 4.011 42.441", "Al 4.027 4.010 44.423", "Al 6.033 2.004 40.455", "Al 4.027 2.004 42.447", "Al 2.021 2.004 44.401", "Al 0.013 8.024 40.532", "Al 2.019 8.024 38.607", "Ge 0.009 6.019 32.296", "Ge 2.016 2.006 33.721", "Ge 2.017 4.013 35.158", "Ge 4.024 8.025 36.727", "Al 0.013 6.018 38.416", "Al 2.020 8.024 42.441", "Al 0.014 8.023 44.423", "Al 2.020 6.017 40.455", "Al 0.014 6.017 42.447", "Al 6.034 6.017 44.401", "Al 4.026 4.011 40.532", "Al 6.032 4.011 38.607", "Ge 0.009 2.007 32.296", "Ge 2.016 6.019 33.722", "Ge 2.017 0.000 35.158", "Ge 4.024 4.012 36.727", "Al 0.013 2.005 38.415", "Al 2.020 4.011 42.441", "Al 0.014 4.010 44.423", "Al 2.020 2.004 40.455", "Al 0.014 2.004 42.447", "Al 6.034 2.004 44.401", "Al 4.026 8.024 40.532", "Al 6.032 8.024 38.607", "Al 6.034 8.023 46.364", "Al 4.028 8.023 48.312", "Al 2.022 8.022 50.267", "Al 0.016 8.022 52.225", "Al 6.041 8.022 54.211", "Al 4.028 6.016 46.370", "Al 2.022 6.016 48.319", "Al 0.016 6.016 50.270", "Al 6.035 6.015 52.225", "Al 4.035 6.015 54.211", "Al 6.034 4.010 46.364", "Al 4.028 4.010 48.312", "Al 2.022 4.009 50.267", "Al 0.016 4.009 52.225", "Al 6.041 4.009 54.211", "Al 4.028 2.003 46.370", "Al 2.022 2.003 48.319", "Al 0.015 2.003 50.270", "Al 6.035 2.002 52.225", "Al 4.035 2.002 54.211", "Al 2.021 8.023 46.364", "Al 0.015 8.023 48.312", "Al 6.035 8.022 50.267", "Al 4.029 8.022 52.225", "Al 2.028 8.022 54.211", "Al 0.015 6.016 46.370", "Al 6.035 6.016 48.319", "Al 4.029 6.016 50.270", "Al 2.022 6.015 52.225", "Al 0.022 6.015 54.211", "Al 2.021 4.010 46.364", "Al 0.015 4.010 48.312", "Al 6.035 4.009 50.267", "Al 4.029 4.009 52.225", "Al 2.028 4.009 54.211", "Al 0.015 2.003 46.370", "Al 6.035 2.003 48.319", "Al 4.029 2.003 50.270", "Al 2.022 2.002 52.225", "Al 0.022 2.002 54.211"], "doped": ["Ge 4.321 4.016 8.495", "Ge 3.968 6.023 9.824", "Ge 5.979 2.009 11.241", "Ge 6.029 4.016 12.658", "Ge 0.010 0.002 14.078", "Ge 0.004 2.009 15.499", "Ge 2.011 6.022 16.924", "Ge 4.321 0.003 8.495", "Ge 3.968 2.009 9.824", "Ge 5.979 6.022 11.240", "Ge 6.029 0.002 12.658", "Ge 0.010 4.016 14.078", "Ge 0.005 6.022 15.500", "Ge 2.011 2.009 16.921", "Ge 0.307 4.016 8.495", "Ge 7.981 6.022 9.823", "Ge 1.966 2.009 11.240", "Ge 2.016 4.016 12.657", "Ge 4.022 0.002 14.078", "Ge 4.017 2.009 15.498", "Ge 6.024 6.022 16.920", "Ge 0.308 0.003 8.494", "Ge 7.981 2.009 9.824", "Ge 1.966 6.022 11.240", "Ge 2.016 0.002 12.658", "Ge 4.022 4.016 14.078", "Ge 4.016 6.022 15.500", "Ge 6.024 2.009 16.919", "H 5.828 4.016 8.234", "H 3.671 4.016 7.111", "H 5.828 0.003 8.234", "H 3.672 0.003 7.111", "H 1.815 4.016 8.236", "H 7.686 4.016 7.111", "H 7.685 0.004 7.110", "H 1.815 0.003 8.235", "Ge 2.011 0.004 18.345", "Ge 4.019 4.013 19.765", "Ge 4.019 6.021 21.185", "Ge 6.024 2.008 22.623", "Ge 6.025 4.022 24.041", "Ge 0.013 -0.005 25.456", "Ge 0.009 2.008 26.865", "Ge 2.013 6.021 28.361", "Ge 2.013 0.040 29.758", "Ge 4.050 3.963 31.148", "Ge 2.011 4.013 18.345", "Ge 4.019 0.003 19.765", "Ge 4.021 2.008 21.191", "Ge 6.024 6.021 22.609", "Ge 6.025 -0.006 24.041", "Ge 0.013 4.021 25.456", "Ge 0.025 6.021 26.893", "Ge 2.013 2.007 28.289", "Ge 2.014 3.975 29.758", "Ge 4.050 0.051 31.148", "Ge 6.024 0.003 18.341", "Ge 0.003 4.013 19.765", "Ge 0.003 6.021 21.184", "Ge 2.011 2.008 22.607", "Ge 2.012 4.016 24.026", "Ge 4.010 -0.006 25.456", "Ge 4.015 2.007 26.865", "Ge 6.026 6.021 28.281", "Ge 6.026 0.002 29.693", "Ge -0.023 3.963 31.148", "Ge 6.024 4.014 18.341", "Ge 0.003 0.003 19.765", "Ge 0.001 2.008 21.191", "Ge 2.011 6.021 22.603", "Ge 2.012 -0.001 24.026", "Ge 4.010 4.021 25.456", "Ge 4.000 6.020 26.893", "Ge 6.026 2.007 28.275", "Ge 6.026 4.013 29.693", "Ge -0.023 0.050 31.148", "Ge 4.046 6.020 32.488", "B 6.027 2.007 33.873", "Ge 6.029 3.777 35.097", "Ge -0.042 0.031 36.756", "Al 4.035 6.018 38.424", "Al 6.033 8.022 42.447", "Al 4.027 8.023 44.427", "Al 6.032 6.017 40.467", "Al 4.024 6.017 42.458", "Al 2.021 6.017 44.408", "Al 0.018 4.016 40.551", "Al 2.019 4.010 38.594", "Ge 4.245 2.007 32.660", "Ge 6.027 6.020 33.936", "Ge 6.029 0.236 35.097", "Ge -0.042 3.980 36.756", "Al 4.021 2.005 38.474", "Al 6.033 4.012 42.447", "Al 4.027 4.010 44.427", "Al 6.032 2.004 40.478", "Al 4.027 2.004 42.461", "Al 2.020 2.004 44.407", "Al 0.018 8.018 40.551", "Al 2.019 8.025 38.594", "Ge -0.018 6.019 32.488", "Ge 2.015 2.007 33.848", "Ge 2.016 4.001 35.280", "Ge 4.075 8.057 36.756", "Al 0.003 6.018 38.424", "Al 2.020 8.020 42.447", "Al 0.014 8.023 44.427", "Al 2.019 6.017 40.456", "Al 0.016 6.017 42.458", "Al 6.034 6.017 44.406", "Al 4.020 4.016 40.551", "Al 6.032 4.015 38.631", "Ge -0.216 2.006 32.661", "Ge 2.014 6.020 33.874", "Ge 2.016 0.012 35.280", "Ge 4.075 3.980 36.756", "Al 0.018 2.005 38.474", "Al 2.020 4.014 42.447", "Al 0.014 4.011 44.427", "Al 2.019 2.004 40.468", "Al 0.013 2.004 42.460", "Al 6.034 2.004 44.407", "Al 4.020 8.018 40.551", "Al 6.032 8.020 38.631", "Al 6.034 8.024 46.366", "Al 4.028 8.023 48.314", "Al 2.022 8.023 50.265", "Al 0.016 8.022 52.225", "Al 6.041 8.022 54.211", "Al 4.028 6.016 46.373", "Al 2.022 6.016 48.320", "Al 0.015 6.016 50.269", "Al 6.036 6.015 52.225", "Al 4.035 6.015 54.211", "Al 6.034 4.009 46.366", "Al 4.028 4.010 48.314", "Al 2.022 4.008 50.265", "Al 0.016 4.009 52.225", "Al 6.041 4.009 54.211", "Al 4.027 2.003 46.375", "Al 2.022 2.003 48.320", "Al 0.016 2.003 50.269", "Al 6.036 2.002 52.225", "Al 4.035 2.002 54.211", "Al 2.021 8.023 46.368", "Al 0.016 8.023 48.314", "Al 6.035 8.022 50.264", "Al 4.029 8.022 52.225", "Al 2.028 8.022 54.211", "Al 0.014 6.016 46.373", "Al 6.035 6.016 48.318", "Al 4.029 6.016 50.269", "Al 2.022 6.015 52.225", "Al 0.022 6.015 54.211", "Al 2.021 4.010 46.368", "Al 0.016 4.010 48.314", "Al 6.035 4.009 50.264", "Al 4.029 4.009 52.225", "Al 2.028 4.009 54.211", "Al 0.015 2.003 46.375", "Al 6.035 2.003 48.319", "Al 4.028 2.003 50.269", "Al 2.022 2.002 52.225", "Al 0.022 2.002 54.211"]}, "notes_on_the_results": {"warnings": ["In r²SCAN the Fermi level of the doped cell lies at or past a band edge of Ge. Carriers then limit the shift, which depends on the method's gap and the slab's thickness.", "In r²SCAN a site about halfway to the interior of Ge differs from the like site there by −0.14 eV, so that reference depends on its depth or its neighbours."]}, "run_times": ["r²SCAN relaxation in our DFT code, 22 runs (164 to 165 atoms): 212 to 507 s each on 16 vCPUs (AMD EPYC).", "search of the dopant's sites with the learned potential PET-MAD (164 atoms): 650 s on 16 vCPUs (AMD EPYC).", "r²SCAN single point in our DFT code, 19 runs (1 to 165 atoms): 5 to 446 s each on 16 vCPUs (AMD EPYC).", "HSE06 single point in our DFT code, 3 runs (164 atoms): 262 to 416 s each on 60 vCPUs (AMD EPYC, Intel Xeon).", "HSE06 single point in our DFT code, 3 runs (164 atoms): 144 to 173 s each on 32 vCPUs (AMD EPYC).", "r²SCAN relaxation in our DFT code, 6 runs (328 atoms): 268 to 610 s each on 32 vCPUs (AMD EPYC).", "r²SCAN single point in our DFT code, 3 runs (328 atoms): 477 to 556 s each on 32 vCPUs (AMD EPYC).", "r²SCAN band edges of a bulk crystal in our DFT code, 2 runs (2 atoms): 6 to 7 s each on 16 vCPUs (AMD EPYC).", "HSE06 band edges of a bulk crystal in our DFT code (2 atoms): 9 s on 16 vCPUs (AMD EPYC)."]}